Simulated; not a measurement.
{"formula": "KPO3", "space_group": "P2_1/c", "property": "relaxed structure and formation energy", "method": {"name": "r²SCAN", "program": "dft", "known_error": "On oxides and halides in our tests, it missed measured formation enthalpies by 0.07 eV per atom and volumes by 1% on average. Its competing phases and elements may have used any of our builds. Put on one zero, their energies agreed within 0.13 meV per atom in nine of ten, but about one magnetic run in fifty ended in another state."}, "notes": ["A learned potential took the relaxation's first steps, and DFT finished it. No distortion of lower symmetry was looked for, except any that an order of spins or orbitals brings, so the crystal may be unstable against one.", "The hull is built from a list of measured and predicted phases of these elements, in the same method. Most of those were relaxed by a learned potential and then loosely by DFT, which in a few left the potential's cell as it was.", "A label such as K1 counts that element's sites, in the structure's order.", "The formation energy is relative to bcc K, black P (measured enthalpies usually start from red P or else from white P, which lies higher) and O₂ molecules.", "The gap in r²SCAN is typically 20 to 30% too narrow, by our tests."], "structure": {"cell": {"a": 11.297, "b": 4.558, "c": 14.083, "beta": 116.81}, "sites": [["K", "4e", 0.0663, 0.2099, 0.3599], ["K", "4e", 0.3942, 0.7384, 0.0657], ["P", "4e", 0.2153, 0.1886, 0.1629], ["P", "4e", 0.3117, 0.6863, 0.3088], ["O", "4e", 0.0818, 0.212, 0.1585], ["O", "4e", 0.1997, 0.7072, 0.3369], ["O", "4e", 0.2367, 0.2395, 0.569], ["O", "4e", 0.2757, 0.6373, 0.6991], ["O", "4e", 0.3228, 0.1368, 0.767], ["O", "4e", 0.4477, 0.7401, 0.8908]], "relaxed_in": "r²SCAN", "before_relaxation": {"source": "a calculated one from the Materials Project", "space_group": "P2_1/c", "cell": {"a": 11.263, "b": 4.551, "c": 14.065, "beta": 117.08}, "sites": [["K", "4e", 0.0657, 0.2103, 0.3591], ["K", "4e", 0.3946, 0.7401, 0.0657], ["P", "4e", 0.2156, 0.1897, 0.1617], ["P", "4e", 0.3111, 0.6871, 0.3082], ["O", "4e", 0.0814, 0.2133, 0.1562], ["O", "4e", 0.1978, 0.7066, 0.3346], ["O", "4e", 0.2381, 0.2395, 0.5684], ["O", "4e", 0.2761, 0.6353, 0.699], ["O", "4e", 0.3227, 0.1347, 0.7662], ["O", "4e", 0.447, 0.7392, 0.8915]]}}, "values": {"formation_energy_eV_per_atom": -2.45, "energy_above_hull_meV_per_atom": 0, "cohesive_energy_eV_per_atom": 5.0, "band_gap_eV": 5.88, "gap_is_direct": true, "least_direct_gap_eV": 5.88, "density_g_per_cm3": 2.42, "volume_Å3_per_atom": 16.18, "magnetic_order": "none", "dimensions_of_bonding": 3, "is_polar": false, "nearest_neighbours_Å": {"P–O": 1.48, "K–O": 2.7}, "neighbours": {"K1": "7 O at 2.70 to 3.03 Å [1 more O at 3.63 Å]", "K2": "8 O at 2.71 to 3.05 Å", "P1 and P2": "4 O at 1.48 to 1.63 Å", "O1, O3 and O6": "1 P at 1.48 to 1.49 Å and 3 K at 2.70 to 2.98 Å", "O2": "1 P at 1.49 Å and 4 K at 2.82 to 3.03 Å", "O4 and O5": "2 P at 1.61 to 1.63 Å (129 to 130° apart) and 1 K at 2.81 to 3.05 Å"}, "shortest_distances_of_other_pairs_Å": {"K–P": 3.32, "K–K": 3.58}, "lowest_mixture_of_other_formulas": [{"formula": "K5P3O10", "space_group": "C2/c", "share_of_atoms": 0.514, "formation_energy_eV_per_atom": -2.455, "structure_is_by_analogy": true}, {"formula": "K2P4O11", "space_group": "C2", "share_of_atoms": 0.486, "formation_energy_eV_per_atom": -2.324, "structure_is_from": "our own calculations"}], "energy_above_that_mixture_meV_per_atom": -58}, "measured": ["Measured on KPO3 (phase not stated): density 2.45 g/cm³ (293 K).", "Measured on KPO3 (phase not stated): density 2.39 g/cm³.", "Measured on KPO3 (phase not stated): density 2.393 g/cm³.", "Measured: formation enthalpy -1246 kJ/mol (monoclinic).", "Measured: formation enthalpy -2.583 eV/atom (monoclinic).", "Measured on KPO3 (Pnma): volume 17.11 Å³/atom (diffraction)."], "notes_on_the_results": {"notes": ["Through its 4 O, each P shares corners with 2 P (P–O–P 129 to 130°). That count leaves out K.", "No moments survive from a start with parallel spins.", "The band gap is direct, at Γ."]}, "run_times": {"relaxation_and_ground_state": ["The learned potential PET-MAD, first guess at the structure, which DFT may not use (40 atoms): 17 s on 4 vCPUs (AMD EPYC).", "r²SCAN single point, 2 runs (40 atoms): 13 s (18 k-points, spin-polarised) and 13 s (60 k-points) on 16 vCPUs (AMD EPYC).", "r²SCAN relaxation (40 atoms, 18 k-points, 6 steps): 16 s on 16 vCPUs (AMD EPYC).", "r²SCAN single point with band energies, 2 runs (40 atoms, 18 k-points): 9 s (bands at 5 k-points) and 26 s (bands at 55 k-points) on 16 vCPUs (AMD EPYC).", "Together these used 22 vCPU-minutes."]}}